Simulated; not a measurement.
{"formula": "Zn(HSeO3)2·2H2O", "space_group": "P2_1/c", "property": "band gap under pressure", "method": {"name": "r²SCAN+rVV10, from cells of slightly less and more volume with the shape and atoms relaxed, at 0 K", "program": "dft", "known_error": "In our tests of r²SCAN on nine mostly stiff crystals without moments, the gap's dE/d ln V was on average 1.0 eV from the measured one and its dE/dP 7 meV per GPa, though a soft crystal's error per GPa can be many times that."}, "notes": ["Its molecules, chains or layers are only weakly bound to one another, so the modulus, and any slope per GPa, is rough.", "The remaining notes are on the crystal's structure and ground state.", "The gap in r²SCAN+rVV10 is typically 20 to 30% too narrow, by our tests."], "caution": "Some of these results are doubtful; see the notes after them.", "structure": {"cell": {"a": 7.065, "b": 6.8, "c": 8.376, "beta": 120.75}, "sites": [["Zn", "2a", 0, 0, 0], ["H", "4e", 0.1121, 0.2152, 0.3725], ["H", "4e", 0.2028, 0.1602, 0.5825], ["H", "4e", 0.495, 0.5279, 0.2634], ["Se", "4e", 0.3344, 0.7354, 0.3899], ["O", "4e", 0.0811, 0.679, 0.3454], ["O", "4e", 0.1963, 0.2332, 0.0016], ["O", "4e", 0.2891, 0.5682, 0.7534], ["O", "4e", 0.3455, 0.5441, 0.2455]], "relaxed_in": "r²SCAN+rVV10", "starting_structure": "a measured one from the Crystallography Open Database"}, "values": {"gap_slope_with_pressure_meV_per_GPa": 10.0, "gap_slope_with_log_volume_eV": -0.24, "least_direct_gap_slope_with_log_volume_eV": null, "hydrostatic_bulk_modulus_GPa": 23.7}, "ground_state": {"method": "r²SCAN+rVV10", "program": "dft", "energy_above_hull_meV_per_atom": 0, "band_gap_eV": 4.69, "magnetic_order": "none"}, "notes_on_the_results": {"notes": ["With 2% less and more volume (steps of 0.02 in ln V), and the shape and atoms relaxed, the pressure changes by +0.51 and −0.44 GPa, which is a bulk modulus of 23.7 GPa. Each 1% of volume changes a by 0.21%, b by 0.46% and c by 0.03%, and the angles too.", "The r²SCAN+rVV10 gap changes by +8 meV when squeezed and by −2 meV when stretched, so dE/d ln V is −0.24 eV and dE/dP is 10.0 meV per GPa. The two sides differ, so that slope is rough.", "The least direct gap changes by −4 meV when squeezed and by −9 meV when stretched. Those make no single slope. The squeezed side alone gives a dE/d ln V of 0.19 eV and the stretched side −0.47, and neither counts as a result.", "A slope of under 1 eV in the volume is within the method's error, so even its sign is unsure.", "The remaining notes are on the crystal's structure and ground state.", "Its volume ends 5% smaller than in the measured structure from which it began. The calculation leaves out thermal and zero-point expansion."]}, "run_times": {"this_property": ["r²SCAN+rVV10 relaxation in a fixed cell, 9 runs (34 atoms, 120 k-points): from 16 s (1 step) to 55 s (8 steps) on 16 vCPUs (AMD EPYC), summing to 4.9 min.", "r²SCAN+rVV10 single point with band energies, 3 runs (34 atoms, 30 k-points, bands at 51 k-points): 12 s each on 16 vCPUs (AMD EPYC), summing to 36 s.", "Together these used 88 vCPU-minutes."]}}